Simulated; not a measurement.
{"formula": "TaNb2Te6", "space_group": "C2/m", "property": "Bader charges", "method": {"name": "r²SCAN+rVV10, with Bader's analysis of the density", "program": "our DFT code", "known_error": "In our tests on over 100 crystals, our DFT code's and VASP's mean charges of an element differed by 0.01 e in the median, and by about 0.3 e at most, in perchlorates, where our DFT code's match a calculation with all the electrons."}, "notes": ["A Bader charge is not an oxidation state: in a salt it's usually smaller, and in an alloy it also counts how the atoms share the space.", "Our own script averages the atoms' charges, and gives any maximum of the density on a bond between two like atoms of a non-metal or metalloid to those atoms.", "Electrons between the atoms, as in an electride, count as an atom's unless the density has a maximum there.", "The values leave out spin–orbit coupling.", "The remaining notes are on the crystal's structure and ground state.", "The crystal lies 28 meV per atom above another structure of this formula, one built by analogy with a form of MnNb₂Te₆, in space group Cm."], "structure": {"cell": {"a": 15.104, "b": 3.692, "c": 9.48, "beta": 112.24}, "sites": [["Ta", "2a", 0, 0, 0], ["Nb", "4i", 0.3213, 0, 0.6439], ["Te", "4i", 0.0276, 0, 0.3081], ["Te", "4i", 0.3158, 0, 0.3507], ["Te", "4i", 0.3562, 0, 0.9663]], "relaxed_in": "r²SCAN+rVV10", "starting_structure": "a calculated one from the Alexandria database"}, "values": {"mean_charges_e": {"Ta": 1.38, "Nb": 1.16, "Te": -0.62}, "mean_basin_volumes_Å3": {"Ta": 15.6, "Nb": 15.7, "Te": 33.0}}, "ground_state": {"method": "r²SCAN+rVV10", "program": "our DFT code", "energy_above_hull_meV_per_atom": 28, "magnetic_order": "none"}, "run_times": {"this_property": ["Our DFT code, r²SCAN+rVV10 single point with Bader charges (9 atoms, 441 k-points): 27 s on 16 vCPUs (Intel Xeon)."]}}